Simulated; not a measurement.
{"formula": "Ni8ZnSn2", "space_group": "Immm", "property": "orbital make-up of the electronic states", "method": {"name": "r²SCAN, with Löwdin's projections of the states", "program": "our DFT code", "known_error": "In our tests on 61 crystals, our DFT code and VASP agreed within 0.05 eV on a centre and 1 point on a share nine times in ten, but another choice of orbitals often changes a share by 10 to 60% of itself, and typically moves a centre by 0.1 eV, or by 0.3 for an early metal's d and 0.7 for a metal's p."}, "notes": ["Our DFT code projects the states on free atoms' orbitals, made orthogonal by Löwdin's method, and our own script averages over energy, so counts and shares are approximate.", "A shell's centre is the mean energy of the middle 80% of its filled states, over all its element's atoms, and its marks are the means around their 10% and 90% points. Its count includes its share of the bonds, so a formally empty shell has one too.", "In our tests against measurement (in arXiv:1505.05245 and arXiv:2007.11150), r²SCAN put the d states of Zn and Cd 1.6 to 3.2 eV too high.", "Energies are from the Fermi level, and states are counted down to −12 eV, or −17 for Zn 3d, Sn 5s and Sn 5p. A shell may have gaps between its marks, so its centre is a mean and needn't be a level. Weight in a distant band can pull a mark far out, and the centre too.", "Densities of states are of both spins, and are converged to about 5%, except beside narrow peaks and in dips. Those at the Fermi level are averaged over about 0.1 eV, so beside a steep edge they take in its tail.", "The rest of the states lies in shells that aren't named, such as most elements' outer s, or in no orbital, as between the atoms. Most metals' empty p shells aren't projected on, so their neighbours' counts and shares take in part of that weight.", "These states are calculated without spin–orbit coupling, which would split Sn 5p."], "caution": "The crystal's structure or ground state is in some doubt; see the notes after the results.", "structure": {"cell": {"a": 3.609, "b": 7.26, "c": 10.712}, "sites": [["Ni", "4g", 0, 0.2262, 0], ["Ni", "4i", 0, 0, 0.1704], ["Ni", "8l", 0, 0.2596, 0.334], ["Zn", "2b", 0, 0.5, 0.5], ["Sn", "4j", 0.5, 0, 0.3511]], "relaxed_in": "r²SCAN", "starting_structure": "a calculated one from the Alexandria database"}, "values": {"filled_shells": {"Ni 3d": {"electrons_per_atom": 8.9, "centre_eV": -1.87, "lower_mark_eV": -3.6, "upper_mark_eV": -0.7}, "Zn 3d": {"electrons_per_atom": 10.0, "centre_eV": -7.29, "lower_mark_eV": -7.4, "upper_mark_eV": -6.7}, "Sn 5s": {"electrons_per_atom": 1.5, "centre_eV": -8.36, "lower_mark_eV": -10.4, "upper_mark_eV": -3.4}, "Sn 5p": {"electrons_per_atom": 3.0, "centre_eV": -4.12, "lower_mark_eV": -7.0, "upper_mark_eV": -1.3}}, "states_at_the_fermi_level_per_eV_per_atom": 0.87, "mean_states_per_eV_per_atom_in_ranges_from_the_fermi_level": {"−1.5 to 0 eV": 1.99, "−0.3 to 0 eV": 0.7, "0 to 0.3 eV": 0.73, "0 to 1.5 eV": 0.46}, "shares_at_the_fermi_level_percent": {"Ni 3d": 85, "Sn 5p": 6, "Sn 5s": 1, "the rest": 8}, "states_at_the_fermi_level_per_eV_per_atom_of_its_element": {"Ni 3d": 1.01, "Zn 3d": 0.014, "Sn 5s": 0.054, "Sn 5p": 0.29}}, "ground_state": {"method": "r²SCAN", "program": "our DFT code", "energy_above_hull_meV_per_atom": 70, "magnetic_order": "ferromagnetic"}, "notes_on_the_results": {"notes": ["Within 1.5 eV of the Fermi level the density of states, per eV and atom and averaged over about 0.1 eV, is highest (3.34) at −1.20 eV. It stays above half of that from −1.63 to −0.58 eV, which reaches beyond those 1.5 eV. Within 1.5 eV of the Fermi level it is lowest (0.33) at the upper end of that range.", "The remaining notes are on the crystal's structure and ground state.", "DFT often gives a metal weak moments that the real one lacks, so this one's may not be real."]}, "run_times": {"this_property": ["Our DFT code, r²SCAN single point with density of states (11 atoms, 11×11×11 k-mesh, 20×20×20 k-mesh for the density of states, spin-polarised): 3.1 min on 16 vCPUs (AMD EPYC)."]}}